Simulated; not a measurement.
{"formula": "LaYAl", "space_group": "P-6m2", "property": "magnetic ground state among collinear orders", "method": {"name": "r²SCAN", "program": "dft", "known_error": "On metals with no moment on V to Ni or in an f shell in our tests, it told rightly whether a magnet has a net moment or is an antiferromagnet in 4 of 7, gave moments to 7 of 18 that have no magnetic order, and made weak magnets' moments several times too large. Its competing phases and elements may have used any of our builds. Put on one zero, their energies agreed within 0.13 meV per atom in nine of ten, but about one magnetic run in fifty ended in another state."}, "notes": ["The moments are spins alone, and a site's is that within a sphere whose radius is about 0.4 of its atom's shortest bond.", "A label such as Y1 counts that element's sites, in the structure's order."], "caution": "Some of these results are doubtful; see the notes after them.", "structure": {"cell": {"a": 5.418, "c": 6.776}, "sites": [["La", "2g", 0, 0, 0.2351], ["Y", "1c", "1/3", "2/3", 0], ["Y", "1f", "2/3", "1/3", 0.5], ["Al", "1d", "1/3", "2/3", 0.5], ["Al", "1e", "2/3", "1/3", 0]], "relaxed_in": "r²SCAN", "starting_structure": "a calculated one from the Alexandria database"}, "values": {"magnetic_order": "antiferromagnetic", "kind_of_order_is_decided_in_this_method": true, "net_moment_μB_per_formula_unit": 0.0, "site_moments_μB": {"La": [0.23, -0.23], "Y1": [0.2, -0.2], "Al2": [0.03, -0.03]}, "list_of_orders": [{"order": "the ground state's order (spins opposed in half of the La–La pairs at 3.37 Å)", "energy_meV_per_magnetic_atom": -1.7}, {"order": "no moments", "energy_meV_per_magnetic_atom": 0}]}, "ground_state": {"method": "r²SCAN", "program": "dft", "energy_above_hull_meV_per_atom": 63}, "notes_on_the_results": {"notes": ["By their coarse meshes of k-points, the list's energies can be several meV off.", "The crystal's relaxation began in space group P6_3/mmc with 6 atoms in the primitive cell, and didn't keep that symmetry.", "Spins are parallel out to 3.51 Å, and opposed in all of the La–La pairs at 3.59 Å. The spins form (001) layers 1.6 to 3.6 Å apart, three up and three down. Only some starts reach its moments, and DFT often gives such a metal moments that the real one lacks, so this one's may not be real.", "This is the lowest state found from eight collinear starts. The list's distances and energies, per magnetic atom, are from rougher runs with fewer k-points, on the structure relaxed from parallel spins. With the two compared states relaxed and with the full k-points, this state lies 5.3 meV per magnetic atom below the state without moments. The atoms that count as magnetic here are all of the La and half of the Y."]}}